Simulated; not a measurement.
{"formula": "Fe3AlGe", "space_group": "R-3m", "property": "magnetic ground state among collinear orders", "method": {"name": "r²SCAN", "program": "dft", "known_error": "On metals of V to Ni other than oxides and halides in our tests, it told rightly whether a magnet has a net moment or is an antiferromagnet in 82 of 96, made strong magnets' net moments 14% too large on average, and gave moments to 13 of 22 that have no magnetic order. Its competing phases and elements may have used one too. Put on one zero, their energies agreed within 0.13 meV per atom in nine of ten, but about one magnetic run in fifty ended in another state."}, "notes": ["The moments are spins alone, and a site's is that within a sphere whose radius is about 0.4 of its atom's shortest bond.", "r²SCAN puts the magnetic metals Cr, Fe and Co too low in energy beside many of their compounds, so one that has been made can seem unstable, most of all where that element is among its competing phases.", "r²SCAN can give a metal moments that are too large, or that the real one lacks, and can choose the wrong order."], "caution": "Some of these results are doubtful; see the notes after them.", "values": {"magnetic_order": "antiferromagnetic", "kind_of_order_is_decided_in_this_method": true, "net_moment_μB_per_formula_unit": 0.0, "site_moments_μB": {"Fe": [2.42, -2.42], "Al": [0.15, -0.15]}, "list_of_orders": [{"order": "the ground state's order (spins opposed in none of the Fe–Fe pairs at 2.49 Å, none at 2.54 Å, none at 2.59 Å and all at 4.07 Å)", "energy_meV_per_magnetic_atom": -10.6}, {"order": "parallel spins", "energy_meV_per_magnetic_atom": 0}, {"order": "spins opposed in none of the Fe–Fe pairs at 2.49 Å, none at 2.54 Å, all at 2.59 Å and all at 4.07 Å", "energy_meV_per_magnetic_atom": 113}, {"order": "spins opposed in 2/3 of the Fe–Fe pairs at 2.49 Å, none at 2.54 Å, 1/3 at 2.59 Å and 2/3 at 4.07 Å", "energy_meV_per_magnetic_atom": 123}]}, "structure": {"cell": {"a": 5.037, "c": 18.687}, "sites": [["Fe", "18h", 0.1659, 0.8341, 0.4417], ["Al", "6c", 0, 0, 0.1086], ["Ge", "6c", 0, 0, 0.3317]], "relaxed_in": "r²SCAN", "starting_structure": "a calculated one from the Alexandria database"}, "ground_state": {"method": "r²SCAN", "program": "dft", "energy_above_hull_meV_per_atom": 86}, "notes_on_the_results": {"notes": ["By their coarse meshes of k-points, the list's energies can be several meV off.", "Spins are parallel out to 3.64 Å, and opposed in all of the Fe–Fe pairs at 4.05 Å and in none at 4.36 Å. The spins form (001) layers 2.2 to 4.0 Å apart, two up and two down.", "This is the lowest state found from 14 collinear starts. The list's distances and energies, per Fe, are from rougher runs with fewer k-points, on the structure relaxed from parallel spins. With the two compared states relaxed and with the full k-points, this state lies 11.9 meV per Fe below parallel spins. The list leaves out further states, from +124 up."]}}